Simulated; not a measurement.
{"material": "monolayer GeSe on Td-MoTe₂", "family": "contacts to monolayer semiconductors", "design": {"channel": "GeSe", "contact": "Td-MoTe2", "face": null}, "system": "monolayer GeSe on Td-MoTe₂", "channel": "GeSe", "contact": "Td-MoTe₂", "contact_structure": "Td, of 1T′ sheets", "contact_face": "(001)", "method": "One unstrained sheet on a slab of the contact, relaxed in r²SCAN+rVV10 by our DFT code, with 0.1 eV of Gaussian smearing, from a structure that the learned potential PET-MAD had chosen and relaxed. The free sheet's HSE06 band edges, with spin–orbit shifts from r²SCAN in VASP, are placed by the electrostatic potential at the sheet's innermost atoms. The values are the cells' weighted mean.", "check_against_measurements": {"summary": "Against published spectra of 18 monolayers on clean conductors (such as those of Bruix et al.), hole barriers were 0.20 eV off (root mean square, and 0.64 at worst), and the change from one channel to another 0.13 eV off, while three monolayer transistors' electron barriers (Xing et al. and Liu et al.) were 0.16 to 0.63 eV under the calculated ones. The change from one contact to another is much less sure: in those spectra it was 0.23 eV off, no better than predicting no change (0.20), and in devices, mostly of thicker flakes that were calculated as one sheet, it was 0.34 eV off against 0.42, a gain that rests on one laboratory's series, with only 5 of 14 large calculated changes measured at half their size or more. One more measured contact gave no result, as its relaxation didn't settle. A later comparison, with one spectrum each of MoSSe, WSSe, PtTe₂, phosphorene, arsenene and PbI₂ (such as that of Sakano et al.), was worse: their hole barriers were 0.38 eV off (0.73 for phosphorene), and a change of channel 0.41 eV, against 0.73 for predicting none. Beyond those, only the dichalcogenides of Mo and W, PtSe₂, InSe and GaSe were compared. The other properties, the metallic compounds and most of the other contacts weren't.", "properties": {"electron barrier": {"bar": "missed, with an error of 0.23 eV in a change of contact in spectra, against 0.20 for predicting no change, though it met the bar in devices and, over all the spectra, for a change of channel", "least_change_taken_as_resolved": "0.45 eV"}, "hole barrier": {"bar": "missed, with an error of 0.23 eV in a change of contact in spectra, against 0.20 for predicting no change, though it met the bar in devices and, over all the spectra, for a change of channel", "least_change_taken_as_resolved": "0.45 eV"}}, "failed": {"a barrier's change between two contacts, against spectra": "an error in a change of 0.23 eV, against a bar of 0.40 and 0.20 for predicting no change, though it beat that against devices"}}, "limits": "This is an ideal, clean and static contact to an undoped sheet, unlike a metal that is evaporated straight onto one. The free sheet's edges are moved rigidly, which leaves out the contact's screening of the gap and the mixing of their states. Barriers read from transistors can be far lower. Only pure Fe, Co and Ni have spin, and no charge density wave is looked for, though a contact's free top layer can relax into one. The sheet can shift one thin slab's work function by up to about 0.3 eV.", "definitions": "The electron barrier is the sheet's conduction edge less the Fermi level, and the hole barrier the Fermi level less its valence edge. The spacing is between the two facing planes of atoms. The work of separation parts the two without letting either relax.", "free_sheet": {"structure": "puckered", "lattice_A": [3.768, 4.628], "ionisation_energy_eV": 5.114, "electron_affinity_eV": 3.244}, "values": {"electron_barrier_eV": 1.484, "hole_barrier_eV": 0.386, "work_function_of_slab_underside_eV": 4.74, "vacuum_level_change_on_adding_sheet_eV": 0.05, "rigid_work_of_separation_J_per_m2": 0.325, "spacing_between_outer_planes_A": 3.289}, "cells": [{"contact_thickness": "2 layers", "contact_strains": [0.0192, -0.0313], "area_A2": 174.39, "weight": 0.694, "values": {"electron_barrier_eV": 1.487, "hole_barrier_eV": 0.384, "work_function_of_slab_underside_eV": 4.747, "vacuum_level_change_on_adding_sheet_eV": 0.044, "rigid_work_of_separation_J_per_m2": 0.326, "spacing_between_outer_planes_A": 3.294}, "largest_force_eV_per_A": 0.014, "structure_from_learned_potential": {"cell_A": [[-7.537, 9.256, 0.0], [-11.305, -9.256, 0.0], [0.0, 0.0, 31.462]], "symbols": ["Ge", "Ge", "Se", "Se", "Ge", "Ge", "Se", "Se", "Ge", "Ge", "Se", "Se", "Ge", "Ge", "Se", "Se", "Ge", "Ge", "Se", "Se", "Ge", "Ge", "Se", "Se", "Ge", "Ge", "Se", "Se", "Ge", "Ge", "Se", "Se", "Ge", "Ge", "Se", "Se", "Ge", "Ge", "Se", "Se", "Te", "Te", "Te", "Te", "Te", "Te", "Te", "Te", "Te", "Te", "Te", "Te", "Te", "Te", "Te", "Te", "Mo", "Mo", "Mo", "Mo", "Mo", "Mo", "Mo", "Mo", "Mo", "Mo", "Mo", "Mo", "Mo", "Mo", "Mo", "Mo", "Te", "Te", "Te", "Te", "Te", "Te", "Te", "Te", "Te", "Te", "Te", "Te", "Te", "Te", "Te", "Te", "Te", "Te", "Te", "Te", "Te", "Te", "Te", "Te", "Te", "Te", "Te", "Te", "Te", "Te", "Te", "Te", "Mo", "Mo", "Mo", "Mo", "Mo", "Mo", "Mo", "Mo", "Mo", "Mo", "Mo", "Mo", "Mo", "Mo", "Mo", "Mo", "Te", "Te", "Te", "Te", "Te", "Te", "Te", "Te", "Te", "Te", "Te", "Te", "Te", "Te", "Te", "Te"], "positions_A": [[-15.523, 0.239, 21.749], [-13.609, 2.503, 24.384], [-15.524, 0.822, 24.216], [-13.602, 3.078, 21.92], [-11.77, -4.471, 21.68], [-9.888, -2.145, 24.338], [-11.772, -3.869, 24.147], [-9.876, -1.585, 21.866], [-11.749, 0.179, 21.711], [-9.858, 2.441, 24.462], [-11.747, 0.745, 24.186], [-9.85, 3.061, 22.023], [-11.711, 4.806, 21.78], [-9.866, 7.192, 24.35], [-11.735, 5.441, 24.22], [-9.872, 7.793, 21.885], [-7.949, -4.438, 21.772], [-6.106, -2.108, 24.359], [-7.981, -3.864, 24.225], [-6.1, -1.581, 21.884], [-7.996, 0.142, 21.693], [-6.136, 2.487, 24.426], [-7.983, 0.727, 24.169], [-6.109, 3.087, 21.962], [-7.996, 4.808, 21.753], [-6.097, 7.176, 24.363], [-7.985, 5.464, 24.194], [-6.124, 7.786, 21.907], [-4.255, 0.224, 21.8], [-2.365, 2.559, 24.366], [-4.234, 0.787, 24.266], [-2.36, 3.055, 21.872], [-4.236, 4.809, 21.698], [-2.339, 7.129, 24.368], [-4.23, 5.429, 24.165], [-2.354, 7.738, 21.911], [-0.456, 0.296, 21.838], [1.444, 2.576, 24.345], [-0.457, 0.845, 24.305], [1.441, 3.079, 21.853], [-0.111, -0.1, 18.441], [-3.403, 1.068, 18.447], [-5.757, -4.7, 18.437], [-6.716, 2.207, 18.428], [-9.06, -3.562, 18.441], [-9.998, 3.392, 18.421], [-12.343, -2.394, 18.455], [-15.65, -1.243, 18.459], [-7.173, 5.702, 17.876], [-2.932, -2.399, 17.867], [-12.821, 1.082, 17.892], [-6.218, -1.241, 17.868], [-8.575, -7.022, 17.894], [-9.521, -0.074, 17.878], [-11.877, -5.86, 17.9], [-15.182, -4.712, 17.893], [-17.505, -1.288, 16.489], [-1.975, -0.127, 16.481], [-11.866, 3.343, 16.473], [-5.256, 1.023, 16.479], [-7.624, -4.759, 16.481], [-8.564, 2.183, 16.464], [-10.926, -3.596, 16.488], [-14.211, -2.445, 16.502], [-10.741, -7.87, 16.296], [-2.732, 2.543, 16.291], [-5.088, -3.248, 16.265], [-6.037, 3.693, 16.279], [-8.384, -2.091, 16.281], [-9.329, 4.851, 16.258], [-11.692, -0.929, 16.286], [-14.981, 0.224, 16.292], [-8.369, 7.114, 14.894], [-4.132, -0.99, 14.886], [-14.033, 2.474, 14.897], [-7.428, 0.16, 14.89], [-9.793, -5.618, 14.902], [-10.737, 1.32, 14.888], [-13.088, -4.459, 14.902], [-5.074, 5.952, 14.905], [-16.843, 0.185, 14.33], [-1.292, 1.345, 14.329], [-11.194, 4.802, 14.301], [-4.588, 2.496, 14.321], [-6.959, -3.297, 14.312], [-7.886, 3.651, 14.302], [-10.251, -2.131, 14.324], [-13.553, -0.984, 14.327], [-6.571, 7.0, 11.136], [-2.332, -1.099, 11.136], [-12.223, 2.372, 11.136], [-5.629, 0.058, 11.136], [-7.984, -5.727, 11.136], [-8.926, 1.215, 11.136], [-11.281, -4.57, 11.136], [-14.579, -3.413, 11.136], [-10.822, -8.069, 10.554], [-2.814, 2.344, 10.554], [-5.169, -3.441, 10.554], [-6.111, 3.501, 10.554], [-8.466, -2.284, 10.554], [-9.409, 4.658, 10.554], [-11.764, -1.127, 10.554], [-15.061, 0.03, 10.554], [-7.979, 8.17, 9.166], [-3.739, 0.072, 9.166], [-13.631, 3.542, 9.166], [-7.036, 1.228, 9.166], [-9.392, -4.556, 9.166], [-10.334, 2.385, 9.166], [-12.689, -3.399, 9.166], [-15.986, -2.242, 9.166], [-7.177, 5.51, 8.967], [-10.474, 6.668, 8.967], [-12.83, 0.883, 8.967], [-6.235, -1.431, 8.967], [-16.127, 2.04, 8.967], [-9.532, -0.274, 8.967], [-11.888, -6.059, 8.967], [-3.88, 4.354, 8.967], [-17.052, -0.231, 7.559], [-1.507, 0.926, 7.559], [-11.399, 4.397, 7.559], [-4.804, 2.083, 7.559], [-7.16, -3.702, 7.559], [-8.102, 3.24, 7.559], [-10.457, -2.545, 7.559], [-13.754, -1.388, 7.559], [-8.588, 6.673, 7.0], [-4.349, -1.426, 7.0], [-14.241, 2.045, 7.0], [-7.646, -0.269, 7.0], [-10.001, -6.054, 7.0], [-10.944, 0.888, 7.0], [-13.299, -4.897, 7.0], [-5.291, 5.516, 7.0]]}, "structure_after_dft": {"cell_A": [[-7.537, 9.256, 0.0], [-11.305, -9.256, 0.0], [0.0, 0.0, 31.462]], "symbols": ["Ge", "Ge", "Se", "Se", "Ge", "Ge", "Se", "Se", "Ge", "Ge", "Se", "Se", "Ge", "Ge", "Se", "Se", "Ge", "Ge", "Se", "Se", "Ge", "Ge", "Se", "Se", "Ge", "Ge", "Se", "Se", "Ge", "Ge", "Se", "Se", "Ge", "Ge", "Se", "Se", "Ge", "Ge", "Se", "Se", "Te", "Te", "Te", "Te", "Te", "Te", "Te", "Te", "Te", "Te", "Te", "Te", "Te", "Te", "Te", "Te", "Mo", "Mo", "Mo", "Mo", "Mo", "Mo", "Mo", "Mo", "Mo", "Mo", "Mo", "Mo", "Mo", "Mo", "Mo", "Mo", "Te", "Te", "Te", "Te", "Te", "Te", "Te", "Te", "Te", "Te", "Te", "Te", "Te", "Te", "Te", "Te", "Te", "Te", "Te", "Te", "Te", "Te", "Te", "Te", "Te", "Te", "Te", "Te", "Te", "Te", "Te", "Te", "Mo", "Mo", "Mo", "Mo", "Mo", "Mo", "Mo", "Mo", "Mo", "Mo", "Mo", "Mo", "Mo", "Mo", "Mo", "Mo", "Te", "Te", "Te", "Te", "Te", "Te", "Te", "Te", "Te", "Te", "Te", "Te", "Te", "Te", "Te", "Te"], "positions_A": [[-15.527, 0.262, 21.608], [-13.585, 2.477, 24.242], [-15.527, 0.814, 24.086], [-13.586, 3.03, 21.78], [-11.768, -4.476, 21.519], [-9.871, -2.162, 24.174], [-11.772, -3.854, 23.991], [-9.854, -1.602, 21.701], [-11.713, 0.189, 21.566], [-9.832, 2.41, 24.361], [-11.723, 0.719, 24.061], [-9.824, 3.04, 21.935], [-11.686, 4.767, 21.651], [-9.888, 7.196, 24.206], [-11.727, 5.407, 24.091], [-9.894, 7.795, 21.741], [-7.935, -4.484, 21.646], [-6.107, -2.16, 24.234], [-7.985, -3.906, 24.105], [-6.1, -1.632, 21.763], [-7.964, 0.115, 21.54], [-6.142, 2.497, 24.292], [-7.951, 0.716, 24.028], [-6.101, 3.147, 21.842], [-8.01, 4.835, 21.638], [-6.108, 7.226, 24.218], [-7.99, 5.497, 24.078], [-6.147, 7.81, 21.759], [-4.3, 0.198, 21.671], [-2.386, 2.583, 24.202], [-4.238, 0.811, 24.134], [-2.383, 3.089, 21.703], [-4.24, 4.878, 21.586], [-2.319, 7.162, 24.219], [-4.232, 5.484, 24.057], [-2.341, 7.764, 21.761], [-0.492, 0.317, 21.728], [1.441, 2.57, 24.197], [-0.483, 0.86, 24.197], [1.435, 3.057, 21.698], [-0.066, -0.098, 18.39], [-3.354, 1.081, 18.393], [-5.733, -4.681, 18.401], [-6.671, 2.222, 18.392], [-9.036, -3.547, 18.408], [-9.962, 3.406, 18.388], [-12.309, -2.392, 18.41], [-15.612, -1.251, 18.404], [-7.099, 5.734, 17.826], [-2.864, -2.359, 17.822], [-12.764, 1.118, 17.848], [-6.16, -1.192, 17.823], [-8.514, -6.986, 17.845], [-9.461, -0.031, 17.836], [-11.811, -5.826, 17.834], [-15.105, -4.684, 17.826], [-17.455, -1.256, 16.444], [-1.913, -0.096, 16.44], [-11.826, 3.388, 16.454], [-5.212, 1.065, 16.443], [-7.587, -4.715, 16.455], [-8.518, 2.222, 16.439], [-10.875, -3.56, 16.447], [-14.158, -2.411, 16.456], [-10.717, -7.841, 16.252], [-2.702, 2.568, 16.238], [-5.07, -3.208, 16.241], [-6.005, 3.723, 16.242], [-8.374, -2.05, 16.253], [-9.306, 4.887, 16.234], [-11.667, -0.893, 16.255], [-14.958, 0.254, 16.256], [-8.354, 7.148, 14.874], [-4.119, -0.949, 14.876], [-14.021, 2.523, 14.893], [-7.42, 0.208, 14.882], [-9.778, -5.576, 14.886], [-10.726, 1.37, 14.889], [-13.069, -4.418, 14.879], [-5.057, 5.988, 14.882], [-16.801, 0.25, 14.293], [-1.251, 1.402, 14.284], [-11.163, 4.869, 14.285], [-4.554, 2.557, 14.282], [-6.928, -3.224, 14.292], [-7.854, 3.716, 14.281], [-10.218, -2.058, 14.293], [-13.511, -0.911, 14.296], [-6.571, 7.0, 11.275], [-2.332, -1.099, 11.275], [-12.223, 2.372, 11.275], [-5.629, 0.058, 11.275], [-7.984, -5.727, 11.275], [-8.926, 1.215, 11.275], [-11.281, -4.57, 11.275], [-14.579, -3.413, 11.275], [-10.822, -8.069, 10.674], [-2.814, 2.344, 10.674], [-5.169, -3.441, 10.674], [-6.111, 3.501, 10.674], [-8.466, -2.284, 10.674], [-9.409, 4.658, 10.674], [-11.764, -1.127, 10.674], [-15.061, 0.03, 10.674], [-7.979, 8.17, 9.318], [-3.739, 0.072, 9.318], [-13.631, 3.542, 9.318], [-7.036, 1.228, 9.318], [-9.392, -4.556, 9.318], [-10.334, 2.385, 9.318], [-12.689, -3.399, 9.318], [-15.986, -2.242, 9.318], [-7.177, 5.51, 9.106], [-10.474, 6.668, 9.106], [-12.83, 0.883, 9.106], [-6.235, -1.431, 9.106], [-16.127, 2.04, 9.106], [-9.532, -0.274, 9.106], [-11.888, -6.059, 9.106], [-3.88, 4.354, 9.106], [-17.052, -0.231, 7.733], [-1.507, 0.926, 7.733], [-11.399, 4.397, 7.733], [-4.804, 2.083, 7.733], [-7.16, -3.702, 7.733], [-8.102, 3.24, 7.733], [-10.457, -2.545, 7.733], [-13.754, -1.388, 7.733], [-8.588, 6.673, 7.152], [-4.349, -1.426, 7.152], [-14.241, 2.045, 7.152], [-7.646, -0.269, 7.152], [-10.001, -6.054, 7.152], [-10.944, 0.888, 7.152], [-13.299, -4.897, 7.152], [-5.291, 5.516, 7.152]]}}, {"contact_thickness": "2 layers", "contact_strains": [0.0426, -0.0151], "area_A2": 226.71, "weight": 0.306, "values": {"electron_barrier_eV": 1.479, "hole_barrier_eV": 0.391, "work_function_of_slab_underside_eV": 4.722, "vacuum_level_change_on_adding_sheet_eV": 0.065, "rigid_work_of_separation_J_per_m2": 0.323, "spacing_between_outer_planes_A": 3.278}, "largest_force_eV_per_A": 0.083, "structure_from_learned_potential": {"cell_A": [[3.768, 13.884, 0.0], [-15.073, 4.628, 0.0], [0.0, 0.0, 31.137]], "symbols": ["Ge", "Ge", "Se", "Se", "Ge", "Ge", "Se", "Se", "Ge", "Ge", "Se", "Se", "Ge", "Ge", "Se", "Se", "Ge", "Ge", "Se", "Se", "Ge", "Ge", "Se", "Se", "Ge", "Ge", "Se", "Se", "Ge", "Ge", "Se", "Se", "Ge", "Ge", "Se", "Se", "Ge", "Ge", "Se", "Se", "Ge", "Ge", "Se", "Se", "Ge", "Ge", "Se", "Se", "Ge", "Ge", "Se", "Se", "Te", "Te", "Te", "Te", "Te", "Te", "Te", "Te", "Te", "Te", "Te", "Te", "Te", "Te", "Te", "Te", "Te", "Te", "Te", "Te", "Mo", "Mo", "Mo", "Mo", "Mo", "Mo", "Mo", "Mo", "Mo", "Mo", "Mo", "Mo", "Mo", "Mo", "Mo", "Mo", "Mo", "Mo", "Mo", "Mo", "Te", "Te", "Te", "Te", "Te", "Te", "Te", "Te", "Te", "Te", "Te", "Te", "Te", "Te", "Te", "Te", "Te", "Te", "Te", "Te", "Te", "Te", "Te", "Te", "Te", "Te", "Te", "Te", "Te", "Te", "Te", "Te", "Te", "Te", "Te", "Te", "Te", "Te", "Te", "Te", "Mo", "Mo", "Mo", "Mo", "Mo", "Mo", "Mo", "Mo", "Mo", "Mo", "Mo", "Mo", "Mo", "Mo", "Mo", "Mo", "Mo", "Mo", "Mo", "Mo", "Te", "Te", "Te", "Te", "Te", "Te", "Te", "Te", "Te", "Te", "Te", "Te", "Te", "Te", "Te", "Te", "Te", "Te", "Te", "Te"], "positions_A": [[-16.501, 10.572, 21.367], [-14.643, 12.864, 24.087], [-16.522, 11.149, 23.846], [-14.613, 13.428, 21.619], [-16.49, 15.168, 21.412], [-14.636, 17.517, 23.979], [-16.522, 15.782, 23.862], [-14.622, 18.065, 21.501], [-16.509, 19.819, 21.325], [-14.639, 22.135, 24.011], [-16.508, 20.409, 23.797], [-14.626, 22.734, 21.546], [-12.728, 10.541, 21.5], [-10.872, 12.87, 24.057], [-12.758, 11.125, 23.953], [-10.871, 13.423, 21.581], [-12.736, 15.168, 21.403], [-10.87, 17.464, 24.137], [-12.763, 15.767, 23.876], [-10.846, 18.015, 21.674], [-12.701, 19.772, 21.434], [-10.873, 22.13, 24.008], [-12.759, 20.397, 23.875], [-10.862, 22.698, 21.538], [-8.999, 10.54, 21.439], [-7.08, 12.857, 24.05], [-8.976, 11.148, 23.899], [-7.108, 13.452, 21.595], [-8.998, 15.177, 21.498], [-7.097, 17.492, 24.069], [-8.977, 15.736, 23.962], [-7.106, 18.031, 21.59], [-8.984, 19.763, 21.415], [-7.091, 22.081, 24.12], [-8.991, 20.388, 23.876], [-7.097, 22.674, 21.672], [-5.215, 5.953, 21.416], [-3.321, 8.267, 23.969], [-5.204, 6.528, 23.883], [-3.32, 8.807, 21.486], [-5.226, 10.536, 21.335], [-3.334, 12.877, 24.004], [-5.195, 11.134, 23.8], [-3.333, 13.482, 21.541], [-5.231, 15.211, 21.44], [-3.31, 17.518, 23.985], [-5.197, 15.786, 23.909], [-3.334, 18.079, 21.51], [-5.246, 19.786, 21.404], [-3.331, 22.12, 24.038], [-5.198, 20.364, 23.872], [-3.337, 22.695, 21.569], [0.172, 0.333, 18.134], [2.071, 7.274, 18.155], [-2.456, 2.624, 18.145], [-0.594, 9.568, 18.12], [-5.111, 4.934, 18.126], [-3.205, 11.871, 18.144], [-7.727, 7.258, 18.152], [-5.847, 14.2, 18.139], [-10.365, 9.588, 18.14], [-8.481, 16.532, 18.163], [-12.052, 15.364, 17.591], [-13.936, 8.421, 17.538], [0.38, 13.044, 17.519], [-1.497, 6.102, 17.58], [-2.251, 15.358, 17.582], [-4.151, 8.418, 17.527], [-8.674, 3.793, 17.55], [-6.775, 10.734, 17.592], [-11.301, 6.11, 17.597], [-9.42, 13.049, 17.556], [-10.248, 17.144, 16.221], [-12.148, 10.231, 16.212], [-1.598, 0.968, 16.195], [0.308, 7.876, 16.211], [-4.218, 3.248, 16.206], [-2.36, 10.222, 16.188], [-6.886, 5.598, 16.203], [-4.973, 12.51, 16.213], [-9.497, 7.889, 16.22], [-7.633, 14.86, 16.22], [-13.654, 6.064, 16.018], [-11.822, 13.054, 16.02], [-1.27, 3.79, 16.013], [0.67, 10.681, 16.016], [-3.853, 6.05, 16.021], [-2.032, 13.048, 16.009], [-6.559, 8.426, 16.014], [-4.611, 15.315, 16.025], [-9.133, 10.695, 16.023], [-11.076, 3.801, 16.023], [2.436, 12.486, 14.702], [0.541, 5.551, 14.685], [-0.22, 14.806, 14.677], [-2.09, 7.854, 14.7], [-6.618, 3.234, 14.705], [-4.751, 10.182, 14.68], [-9.271, 5.558, 14.692], [-7.37, 12.5, 14.711], [-11.888, 7.868, 14.708], [-10.013, 14.814, 14.696], [-12.828, 4.395, 14.065], [-10.917, 11.365, 14.099], [-0.362, 2.107, 14.089], [1.497, 9.018, 14.06], [-3.026, 4.392, 14.059], [-1.114, 11.362, 14.089], [-5.642, 6.734, 14.099], [-3.788, 13.654, 14.06], [-8.313, 9.027, 14.062], [-6.4, 15.992, 14.106], [-11.297, 16.013, 11.075], [-13.181, 9.071, 11.075], [1.138, 13.699, 11.075], [-0.746, 6.757, 11.075], [-5.268, 2.129, 11.075], [-3.384, 9.071, 11.075], [-7.906, 4.443, 11.075], [-6.022, 11.385, 11.075], [-10.544, 6.757, 11.075], [-8.659, 13.699, 11.075], [-14.146, 5.577, 10.458], [-12.261, 12.519, 10.458], [-1.71, 3.263, 10.458], [0.174, 10.205, 10.458], [-4.348, 5.577, 10.458], [-2.464, 12.519, 10.458], [-6.986, 7.891, 10.458], [-5.102, 14.833, 10.458], [-9.624, 10.205, 10.458], [-7.739, 17.147, 10.458], [2.92, 13.015, 9.128], [1.036, 6.073, 9.128], [-3.486, 1.446, 9.128], [-1.602, 8.387, 9.128], [-6.124, 3.76, 9.128], [-4.24, 10.701, 9.128], [-8.762, 6.073, 9.128], [-6.878, 13.015, 9.128], [-11.4, 8.387, 9.128], [-9.516, 15.329, 9.128], [2.612, 10.193, 8.942], [0.728, 3.251, 8.942], [-0.026, 12.507, 8.942], [-1.91, 5.565, 8.942], [-2.664, 14.821, 8.942], [-4.548, 7.879, 8.942], [-9.07, 3.251, 8.942], [-7.186, 10.193, 8.942], [-11.708, 5.565, 8.942], [-9.824, 12.507, 8.942], [-9.714, 17.632, 7.575], [-11.599, 10.69, 7.575], [-1.047, 1.435, 7.575], [0.837, 8.377, 7.575], [-3.685, 3.749, 7.575], [-1.801, 10.69, 7.575], [-6.323, 6.063, 7.575], [-4.439, 13.004, 7.575], [-8.961, 8.377, 7.575], [-7.077, 15.318, 7.575], [1.749, 11.817, 7.0], [-0.135, 4.875, 7.0], [-0.889, 14.131, 7.0], [-2.773, 7.189, 7.0], [-7.295, 2.561, 7.0], [-5.411, 9.503, 7.0], [-9.933, 4.875, 7.0], [-8.049, 11.817, 7.0], [-12.57, 7.189, 7.0], [-10.686, 14.131, 7.0]]}, "structure_after_dft": {"cell_A": [[3.768, 13.884, 0.0], [-15.073, 4.628, 0.0], [0.0, 0.0, 31.137]], "symbols": ["Ge", "Ge", "Se", "Se", "Ge", "Ge", "Se", "Se", "Ge", "Ge", "Se", "Se", "Ge", "Ge", "Se", "Se", "Ge", "Ge", "Se", "Se", "Ge", "Ge", "Se", "Se", "Ge", "Ge", "Se", "Se", "Ge", "Ge", "Se", "Se", "Ge", "Ge", "Se", "Se", "Ge", "Ge", "Se", "Se", "Ge", "Ge", "Se", "Se", "Ge", "Ge", "Se", "Se", "Ge", "Ge", "Se", "Se", "Te", "Te", "Te", "Te", "Te", "Te", "Te", "Te", "Te", "Te", "Te", "Te", "Te", "Te", "Te", "Te", "Te", "Te", "Te", "Te", "Mo", "Mo", "Mo", "Mo", "Mo", "Mo", "Mo", "Mo", "Mo", "Mo", "Mo", "Mo", "Mo", "Mo", "Mo", "Mo", "Mo", "Mo", "Mo", "Mo", "Te", "Te", "Te", "Te", "Te", "Te", "Te", "Te", "Te", "Te", "Te", "Te", "Te", "Te", "Te", "Te", "Te", "Te", "Te", "Te", "Te", "Te", "Te", "Te", "Te", "Te", "Te", "Te", "Te", "Te", "Te", "Te", "Te", "Te", "Te", "Te", "Te", "Te", "Te", "Te", "Mo", "Mo", "Mo", "Mo", "Mo", "Mo", "Mo", "Mo", "Mo", "Mo", "Mo", "Mo", "Mo", "Mo", "Mo", "Mo", "Mo", "Mo", "Mo", "Mo", "Te", "Te", "Te", "Te", "Te", "Te", "Te", "Te", "Te", "Te", "Te", "Te", "Te", "Te", "Te", "Te", "Te", "Te", "Te", "Te"], "positions_A": [[-16.485, 10.614, 21.297], [-14.641, 12.876, 24.01], [-16.528, 11.165, 23.786], [-14.613, 13.44, 21.543], [-16.483, 15.191, 21.328], [-14.629, 17.533, 23.906], [-16.525, 15.818, 23.778], [-14.612, 18.085, 21.43], [-16.479, 19.852, 21.227], [-14.638, 22.173, 23.903], [-16.505, 20.441, 23.7], [-14.618, 22.772, 21.439], [-12.725, 10.544, 21.429], [-10.873, 12.889, 23.931], [-12.756, 11.145, 23.884], [-10.894, 13.429, 21.457], [-12.752, 15.192, 21.326], [-10.869, 17.462, 24.074], [-12.768, 15.772, 23.81], [-10.849, 18.021, 21.618], [-12.693, 19.78, 21.363], [-10.864, 22.151, 23.911], [-12.761, 20.435, 23.8], [-10.866, 22.717, 21.446], [-9.003, 10.564, 21.332], [-7.072, 12.88, 23.942], [-8.975, 11.171, 23.791], [-7.113, 13.475, 21.494], [-9.021, 15.182, 21.413], [-7.109, 17.507, 23.941], [-8.973, 15.744, 23.89], [-7.126, 18.042, 21.459], [-9.005, 19.781, 21.313], [-7.084, 22.082, 24.042], [-8.992, 20.399, 23.779], [-7.093, 22.683, 21.605], [-5.215, 5.991, 21.316], [-3.319, 8.288, 23.882], [-5.207, 6.555, 23.787], [-3.308, 8.833, 21.397], [-5.216, 10.557, 21.218], [-3.335, 12.917, 23.879], [-5.185, 11.166, 23.686], [-3.322, 13.522, 21.414], [-5.233, 15.247, 21.33], [-3.306, 17.546, 23.868], [-5.199, 15.813, 23.799], [-3.332, 18.107, 21.393], [-5.264, 19.797, 21.296], [-3.34, 22.14, 23.919], [-5.188, 20.375, 23.775], [-3.336, 22.72, 21.448], [0.17, 0.284, 18.111], [2.049, 7.225, 18.125], [-2.474, 2.573, 18.127], [-0.594, 9.514, 18.109], [-5.11, 4.874, 18.108], [-3.213, 11.809, 18.125], [-7.729, 7.203, 18.127], [-5.841, 14.145, 18.112], [-10.368, 9.546, 18.117], [-8.483, 16.492, 18.133], [-12.017, 15.32, 17.547], [-13.899, 8.38, 17.542], [0.414, 13.003, 17.544], [-1.477, 6.059, 17.544], [-2.227, 15.307, 17.544], [-4.117, 8.372, 17.545], [-8.637, 3.75, 17.55], [-6.747, 10.69, 17.551], [-11.261, 6.072, 17.562], [-9.378, 13.017, 17.566], [-10.243, 17.125, 16.194], [-12.134, 10.192, 16.19], [-1.586, 0.929, 16.182], [0.3, 7.864, 16.182], [-4.218, 3.222, 16.183], [-2.338, 10.17, 16.176], [-6.863, 5.549, 16.185], [-4.962, 12.477, 16.191], [-9.488, 7.871, 16.2], [-7.615, 14.823, 16.202], [-13.676, 6.055, 15.996], [-11.793, 12.993, 16.0], [-1.257, 3.738, 16.001], [0.628, 10.682, 15.996], [-3.894, 6.044, 15.997], [-1.999, 12.977, 15.999], [-6.525, 8.361, 15.998], [-4.639, 15.302, 15.997], [-9.172, 10.701, 15.996], [-11.056, 3.755, 15.998], [2.416, 12.481, 14.679], [0.528, 5.537, 14.68], [-0.228, 14.784, 14.675], [-2.114, 7.84, 14.672], [-6.634, 3.216, 14.677], [-4.75, 10.158, 14.673], [-9.272, 5.546, 14.682], [-7.382, 12.489, 14.689], [-11.896, 7.858, 14.682], [-10.015, 14.798, 14.684], [-12.808, 4.391, 14.055], [-10.922, 11.338, 14.054], [-0.361, 2.084, 14.062], [1.523, 9.022, 14.063], [-3.011, 4.383, 14.058], [-1.12, 11.328, 14.051], [-5.647, 6.702, 14.058], [-3.76, 13.637, 14.062], [-8.284, 9.027, 14.068], [-6.4, 15.966, 14.069], [-11.297, 16.013, 11.173], [-13.181, 9.071, 11.173], [1.138, 13.699, 11.173], [-0.746, 6.757, 11.173], [-5.268, 2.129, 11.173], [-3.384, 9.071, 11.173], [-7.906, 4.443, 11.173], [-6.022, 11.385, 11.173], [-10.544, 6.757, 11.173], [-8.659, 13.699, 11.173], [-14.146, 5.577, 10.554], [-12.261, 12.519, 10.554], [-1.71, 3.263, 10.554], [0.174, 10.205, 10.554], [-4.348, 5.577, 10.554], [-2.464, 12.519, 10.554], [-6.986, 7.891, 10.554], [-5.102, 14.833, 10.554], [-9.624, 10.205, 10.554], [-7.739, 17.147, 10.554], [2.92, 13.015, 9.234], [1.036, 6.073, 9.234], [-3.486, 1.446, 9.234], [-1.602, 8.387, 9.234], [-6.124, 3.76, 9.234], [-4.24, 10.701, 9.234], [-8.762, 6.073, 9.234], [-6.878, 13.015, 9.234], [-11.4, 8.387, 9.234], [-9.516, 15.329, 9.234], [2.612, 10.193, 9.039], [0.728, 3.251, 9.039], [-0.026, 12.507, 9.039], [-1.91, 5.565, 9.039], [-2.664, 14.821, 9.039], [-4.548, 7.879, 9.039], [-9.07, 3.251, 9.039], [-7.186, 10.193, 9.039], [-11.708, 5.565, 9.039], [-9.824, 12.507, 9.039], [-9.714, 17.632, 7.687], [-11.599, 10.69, 7.687], [-1.047, 1.435, 7.687], [0.837, 8.377, 7.687], [-3.685, 3.749, 7.687], [-1.801, 10.69, 7.687], [-6.323, 6.063, 7.687], [-4.439, 13.004, 7.687], [-8.961, 8.377, 7.687], [-7.077, 15.318, 7.687], [1.749, 11.817, 7.102], [-0.135, 4.875, 7.102], [-0.889, 14.131, 7.102], [-2.773, 7.189, 7.102], [-7.295, 2.561, 7.102], [-5.411, 9.503, 7.102], [-9.933, 4.875, 7.102], [-8.049, 11.817, 7.102], [-12.57, 7.189, 7.102], [-10.686, 14.131, 7.102]]}}], "run_times": ["starting structure from the learned potential PET-MAD, 2 runs (136 to 172 atoms): 60 to 85 s each on 16 vCPUs (AMD EPYC).", "r²SCAN+rVV10 relaxation in our DFT code, 2 runs (136 to 172 atoms): 2,928 to 5,641 s each on 60 vCPUs (AMD EPYC).", "r²SCAN+rVV10 single point in our DFT code, 2 runs (136 to 172 atoms): 287 to 359 s each on 60 vCPUs (AMD EPYC).", "r²SCAN+rVV10 single points on the whole and its two parts in our DFT code, 2 runs (136 to 172 atoms): 668 to 1,009 s each on 60 vCPUs (AMD EPYC)."]}